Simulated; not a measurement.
{"formula": "Ca8In2Bi", "space_group": "C2/m", "property": "electric field gradients and quadrupole couplings", "method": {"name": "r²SCAN", "program": "dft", "known_error": "In our tests on 74 crystals, none a known magnet or with a U, 83 quadrupole couplings lay typically 10% from the measured ones, but small ones can be far off, and in four salts with nearly degenerate d orbitals Fe's Mössbauer splittings were mostly 1.6 to 3 times too large."}, "notes": ["The gradients are for atoms at rest. Vzz is the tensor's principal value of largest size. A coupling is the size of eQVzz/h, for the isotope's tabulated quadrupole moment Q (Stone, IAEA, INDC(NDS)-0833, 2021, and for Bi arXiv:2503.19488). A site's number counts its element's sites in the structure's order. The gradients are calculated with harder PAW data than usual, which can change the gradients at elements other than Bi by about a tenth.", "Spin–orbit coupling is left out, which can move the gradients at and beside In and Bi. In our tests it moved some heavy elements' by next to nothing, and Bi's in Bi₂Se₃ by over half.", "The gradients are those of the magnetic state, whose order, uneven filling of the orbitals or slight distortion can give a site a gradient or an asymmetry that the structure's symmetry forbids. Where it makes a site's atoms differ, the largest is given. An NQR line leaves out the hyperfine field of that order, which would split it."], "caution": "Some of these results are doubtful; see the notes after them.", "structure": {"cell": {"a": 19.284, "b": 5.402, "c": 7.65, "beta": 110.23}, "sites": [["Ca", "4i", 0.0974, 0, 0.449], ["Ca", "4i", 0.166, 0, 0.9515], ["Ca", "4i", 0.2953, 0, 0.6979], ["Ca", "4i", 0.4749, 0, 0.2284], ["In", "4i", 0.3198, 0, 0.3044], ["Bi", "2a", 0, 0, 0]], "relaxed_in": "r²SCAN", "starting_structure": "a calculated one from the Alexandria database"}, "values": {"sites": {"Ca1": {"Vzz_1e21_V_per_m2": 0.84, "asymmetry": 0.0, "isotope": "43Ca", "quadrupole_coupling_size_MHz": 0.832, "highest_NQR_line_MHz": 0.178}, "Ca2": {"Vzz_1e21_V_per_m2": 0.41, "asymmetry": 0.65, "isotope": "43Ca", "quadrupole_coupling_size_MHz": 0.401, "highest_NQR_line_MHz": 0.082}, "Ca3": {"Vzz_1e21_V_per_m2": 1.4, "asymmetry": 0.73, "isotope": "43Ca", "quadrupole_coupling_size_MHz": 1.38, "highest_NQR_line_MHz": 0.28}, "Ca4": {"Vzz_1e21_V_per_m2": -1.38, "asymmetry": 0.7, "isotope": "43Ca", "quadrupole_coupling_size_MHz": 1.36, "highest_NQR_line_MHz": 0.276}, "In": {"Vzz_1e21_V_per_m2": -9.06, "asymmetry": 0.49, "isotope": "115In", "quadrupole_coupling_size_MHz": 169, "highest_NQR_line_MHz": 27.6}, "Bi": {"Vzz_1e21_V_per_m2": -13.1, "asymmetry": 0.74, "Vzz_axis": "at 39° to its shortest bond (to Ca)", "isotope": "209Bi", "quadrupole_coupling_size_MHz": 134, "highest_NQR_line_MHz": 21.3}}}, "ground_state": {"method": "r²SCAN", "program": "dft", "energy_above_hull_meV_per_atom": 59, "magnetic_order": "ferromagnetic", "kind_of_order_is_decided_in_this_method": false}, "notes_on_the_results": {"notes": ["By Löwdin's projections, Bi's p orbital along the axis of Vzz holds 1.40 electrons, and the two across it 1.38 each on average. These counts move charge from anions to cations, so they compare only between sites with like neighbours, and to about 0.03 electron. In our tests an imbalance of under 0.2 electron followed the gradient poorly.", "At Ca1, Ca2, Ca3, Ca4 and In, a coarser mesh of k-points may change the gradient by up to a quarter, or by 0.04 × 10²¹ V/m² where it is small.", "The remaining notes are on the crystal's structure and ground state.", "The magnetic order is undecided, since the lowest states are too close to rank with confidence. DFT often gives a metal weak moments that the real one lacks, so this one's may not be real."]}, "run_times": {"this_property": ["r²SCAN single point with electric field gradients, 2 runs (11 atoms, spin-polarised, 800 eV cutoff): 14 min (243 k-points) and 25 min (560 k-points) on 16 vCPUs (AMD EPYC).", "r²SCAN single point (11 atoms, 243 k-points, spin-polarised): 3.0 min on 16 vCPUs (AMD EPYC).", "Together these used 11 vCPU-hours."]}}